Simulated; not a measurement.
{"formula": "Ca3HfPd4", "space_group": "P4/mmm", "property": "electric field gradients and quadrupole couplings", "method": {"name": "r²SCAN", "program": "our DFT code", "known_error": "In our tests on 74 crystals, 83 quadrupole couplings of various elements lay typically 10% from the measured ones, and within 25% four times in five, though small ones can be far off."}, "notes": ["The gradients are for atoms at rest. Vzz is the tensor's principal value of largest size. A coupling is the size of eQVzz/h, for the isotope's tabulated quadrupole moment Q (Stone, IAEA, INDC(NDS)-0833, 2021). A site's number counts its element's sites in the structure's order.", "Spin–orbit coupling is left out, which can move the gradients at and beside Hf. In our tests it moved some heavy elements' by next to nothing, and Bi's in Bi₂Se₃ by over half."], "caution": "Some of these results are doubtful; see the notes after them.", "structure": {"cell": {"a": 3.404, "c": 14.339}, "sites": [["Ca", "1a", 0, 0, 0], ["Ca", "2g", 0, 0, 0.2522], ["Hf", "1b", 0, 0, 0.5], ["Pd", "2h", 0.5, 0.5, 0.1266], ["Pd", "2h", 0.5, 0.5, 0.3998]], "relaxed_in": "r²SCAN", "starting_structure": "a calculated one from the Alexandria database"}, "values": {"sites": {"Ca1": {"Vzz_1e21_V_per_m2": -1.44, "asymmetry": 0.0, "Vzz_axis": "along c", "isotope": "43Ca", "quadrupole_coupling_size_MHz": 1.42, "highest_NQR_line_MHz": 0.305}, "Ca2": {"Vzz_1e21_V_per_m2": -1.8, "asymmetry": 0.0, "Vzz_axis": "along c", "isotope": "43Ca", "quadrupole_coupling_size_MHz": 1.77, "highest_NQR_line_MHz": 0.38}, "Hf": {"Vzz_1e21_V_per_m2": 13.3, "asymmetry": 0.0, "isotope": "177Hf", "quadrupole_coupling_size_MHz": 1084, "highest_NQR_line_MHz": 232}, "Pd1": {"Vzz_1e21_V_per_m2": 4.58, "asymmetry": 0.0, "isotope": "105Pd", "quadrupole_coupling_size_MHz": 73.1, "highest_NQR_line_MHz": 21.9}, "Pd2": {"Vzz_1e21_V_per_m2": -5.47, "asymmetry": 0.0, "isotope": "105Pd", "quadrupole_coupling_size_MHz": 87.3, "highest_NQR_line_MHz": 26.2}}}, "ground_state": {"method": "r²SCAN", "program": "our DFT code", "energy_above_hull_meV_per_atom": 20, "magnetic_order": "none"}, "notes_on_the_results": {"notes": ["The gradient at Pd1 and Pd2 is what is left of large parts that cancel. In our repeats of gradients over 0.3 × 10²¹ V/m² that passed our other checks, our DFT code's and VASP's sizes differed by over a quarter at 3 of 36 sites of Pd and 12 of 55 of Pt.", "At Hf, Pd1 and Pd2, a coarser mesh of k-points may change the gradient by up to a quarter, or by 0.04 × 10²¹ V/m² where it is small."]}, "run_times": {"this_property": ["Our DFT code, r²SCAN single point with electric field gradients (8 atoms, 2,312 k-points): 15 s on 16 vCPUs (AMD EPYC).", "Our DFT code, r²SCAN single point with electric field gradients (8 atoms, 1,176 k-points): 34 s on 4 vCPUs (AMD EPYC).", "Together these used 6.3 vCPU-minutes."]}}